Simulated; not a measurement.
{"property": "adsorption energy beyond DFT", "adsorbate": "H2O", "adsorbate_name": "water", "adsorbate_formula": "H2O", "surface": "W(110), with half a layer of O in threefold hollows (2×1)", "series": ["Adsorption of the hydrides of C, N, O and F on W(110), with half a layer of O in threefold hollows (2×1), changing the element", "Adsorption of water and the alcohols, ROH, on W(110), with half a layer of O in threefold hollows (2×1), changing the group R", "Adsorption of OHx on W(110), with half a layer of O in threefold hollows (2×1), changing the number of H", "Adsorption of oxidants on W(110), with half a layer of O in threefold hollows (2×1), changing the oxidant", "Adsorption of H2O on metals with adsorbed O, changing the metal, with its usual cover of O"], "definition": "The energy of the slab with one adsorbate, less those of the relaxed clean slab and the free adsorbate, so that a negative one means binding. It has no zero-point, thermal or spin–orbit term.", "slab": "The slab was cut from the bulk crystal, with 4 atomic layers. The lowest 2 are held at the bulk's places. Its cell has 64 W and 8 O, and one adsorbate on one side, which is 0.88 per nm².", "structures": "A value beyond DFT is from single points on r²SCAN+rVV10's lattice and structures, and not at its own minimum. The structure with the adsorbate is the lowest found in which it stays whole, from poses that learned potentials proposed. Its O is bonded to 1 W of the surface.", "methods": {"RPA": "Exact exchange and the RPA's correlation on PBEsol's orbitals, with PAW, cutoffs of 570 eV for the orbitals and 200 eV for the response, and the DFT code's own corrections for that cutoff and for the mesh. It takes the whole slab, without spin, in a cell 22 Å high, with a shifted 2×2 mesh, and the free adsorbate in a box. The slab has Fermi–Dirac smearing of 0.1 eV.", "the functionals": "Plane-wave PAW DFT, with a dipole correction and Gaussian smearing of 0.2 eV, extrapolated to none. r²SCAN+rVV10 relaxed the slabs at a cutoff of 570 eV with a Γ-centred 3×3 mesh. rev-vdW-DF2, vdW-DF2 and RPBE each relaxed the lowest structure and its references again, with no search of its own (so a looser form may be lower in it) and with the slab scaled to its own lattice, at 510 eV (570 for vdW-DF2). The free adsorbate is in a box, at Γ with 0.01 eV of smearing. The DFT code's cutoffs are the middle of a smooth edge, and its single points have its search for lower electronic states. The slab's runs have no spin."}, "known_errors": {"beyond DFT": "This sort of face and adsorbate is unchecked against measurements. Against 16 measured energies of NH₃ and small organic molecules on Cu, Ag, Au and Pt, RPA erred by 0.12 eV (18%) on average, and missed our marks for changes between like cases; r²SCAN+rVV10 erred by 0.22 eV (31%) in the same cases. In tests of convergence alone, a finer mesh or a higher response cutoff moved the RPA by 0.01 eV (1%) on average.", "the functionals": "This sort of face wasn't checked against measurements. On others r²SCAN+rVV10 mostly bound small adsorbates too strongly, with mean errors of 23% for atoms, radicals and CO on bare metals, 31% for other molecules there and 41% on bare conducting compounds. Against the RPA on its own structures, on Cu, Ru, Mo and TiN, r²SCAN+rVV10 bound molecules more strongly by 0.42 eV on average (44%, in 38 cases), and atoms and radicals by 0.45 eV (12%, in 17). rev-vdW-DF2 did so by 21% and 13%. In 70 random cases, two searches that were at least as thorough as this one differed by over 0.05 eV in five (by up to 1.2 eV, or about 50%), and in a sixth only one of them found a minimum with the molecule whole. So a lower structure is missed in a few per cent or more. In 25 cases, 1.3 to 2 times the area moved the energy by 0.02 eV on average (1%), and 0.19 at most. On ten metallic faces two more held layers moved CO's and O's energies by 0.06 eV on average (2%), and by 0.13 at most."}, "adsorption_energy_eV": {"RPA": -0.56, "r²SCAN+rVV10": -0.74, "rev-vdW-DF2": -0.63, "vdW-DF2": -0.49, "RPBE": -0.18}, "agreement": "All the methods agree on the sign.", "structure": {"about": "In Å, from the slab's nearest atom, with z along the outward normal.", "cell_ang": [[10.951, 0.0, 0.0], [-3.65, 10.325, 0.0], [0.0, 0.0, 25.0]], "adsorbate": ["O -1.91 -1.13 1.14", "H -1.06 -0.84 1.49", "H -2.09 -2.03 1.46"], "nearest_atoms_of_the_slab": ["O 0.00 0.00 0.00", "W -1.57 -0.93 -1.12", "O 0.79 -2.65 -0.02", "O -4.65 -2.65 -0.02", "W -4.19 -1.01 -1.19", "W -3.26 -3.59 -1.19", "W -0.63 -3.49 -1.23", "W 1.31 -1.00 -1.18", "O -1.01 2.51 -0.04", "W -2.44 1.69 -1.24"]}, "run_times": ["the RPA on PBEsol's orbitals, in the DFT code, 2 runs (72 to 75 atoms): 228 to 232 s each on one H100.", "the RPA on PBEsol's orbitals, for the free adsorbate, in the DFT code (3 atoms): 14 s on one H200."]}